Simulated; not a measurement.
{"series": "Ions by the loss of H from SiH2Meₙ, in the gas", "what_changes": "the number of Me ligands, n", "about": "These values are gathered from the members' own records, and the series may have further members that aren't given here. A pair of members is compared in the methods that have both. The methods disagree on it if two put it in opposite orders, each by more than any stated margin, and it's otherwise too close to tell if one is within that margin. Signs are counted likewise. A percentage is null where the mean size is within the margin. Agreement between methods doesn't show that they're right.", "quantities": [{"quantity": "the threshold at 0 K of dissociative attachment, with the electron on what is lost, in eV", "methods_and_checks": ["A threshold is the least energy that an electron has to bring for the parts at rest, with no barrier or resonance calculated, and a negative one means that the step gives out energy. Single points in PySCF, in a triple-zeta basis with diffuse functions (quadruple zeta for CCSD(T)), on ωB97X-D3(BJ) structures, with a shared spin–orbit shift and, unless the value is vertical, zero-point energy. A member may never have been made. Each ion has the lowest form that any start reached. Other isomers weren't searched for, and may lie lower. Thresholds of attachment aren't checked against measurements."], "members": [{"member": "e⁻ + SiH2 → SiH + H⁻", "ωB97M-V": 2.52, "PBE0-D3(BJ)": 2.5, "r²SCAN-D4": 2.43, "B2GP-PLYP-D3(BJ)": 2.63, "CCSD(T)": 2.52}, {"member": "e⁻ + SiH2Me → SiHMe + H⁻", "ωB97M-V": 1.99, "PBE0-D3(BJ)": 2.38, "r²SCAN-D4": 2.45, "B2GP-PLYP-D3(BJ)": 2.38, "CCSD(T)": 2.14}, {"member": "e⁻ + SiH2Me2 → SiHMe2 + H⁻", "ωB97M-V": 3.25, "PBE0-D3(BJ)": 3.18, "r²SCAN-D4": 3.1, "B2GP-PLYP-D3(BJ)": 3.38, "CCSD(T)": 3.26}], "agreement": {"margin": 0.05, "all methods": {"on_each_member's_sign": {"agree": 3, "disagree": 0}, "on_each_pair's_order": {"agree": 2, "disagree": 0, "too_close_to_tell": 1}}, "PBE0-D3(BJ) against ωB97M-V": {"on_each_member's_sign": {"agree": 3, "disagree": 0}, "on_each_pair's_order": {"agree": 3, "disagree": 0}, "mean_difference": 0.1, "mean_absolute_difference_as_percent_of_the_mean_size": 6.2, "mean_absolute_difference_in_changes_between_members_as_percent_of_their_mean_size": 36.5}, "r²SCAN-D4 against ωB97M-V": {"on_each_member's_sign": {"agree": 3, "disagree": 0}, "on_each_pair's_order": {"agree": 2, "disagree": 0, "too_close_to_tell": 1}, "mean_difference": 0.0733, "mean_absolute_difference_as_percent_of_the_mean_size": 9.0, "mean_absolute_difference_in_changes_between_members_as_percent_of_their_mean_size": 48.4}, "B2GP-PLYP-D3(BJ) against ωB97M-V": {"on_each_member's_sign": {"agree": 3, "disagree": 0}, "on_each_pair's_order": {"agree": 3, "disagree": 0}, "mean_difference": 0.21, "mean_absolute_difference_as_percent_of_the_mean_size": 8.1, "mean_absolute_difference_in_changes_between_members_as_percent_of_their_mean_size": 22.2}, "CCSD(T) against ωB97M-V": {"on_each_member's_sign": {"agree": 3, "disagree": 0}, "on_each_pair's_order": {"agree": 3, "disagree": 0}, "mean_difference": 0.0533, "mean_absolute_difference_as_percent_of_the_mean_size": 2.1, "mean_absolute_difference_in_changes_between_members_as_percent_of_their_mean_size": 11.9}}}, {"quantity": "the threshold at 0 K of dissociative ionisation, in eV", "methods_and_checks": ["A threshold is the least energy that an electron has to bring for the parts at rest, with no barrier or resonance calculated, and a negative one means that the step gives out energy. Single points in PySCF, in a triple-zeta basis with diffuse functions (quadruple zeta for CCSD(T)), on ωB97X-D3(BJ) structures, with a shared spin–orbit shift and, unless the value is vertical, zero-point energy. A member may never have been made. Each ion has the lowest form that any start reached. Other isomers weren't searched for, and may lie lower. The check that follows covers only the members that are marked as within it. On 16 measured thresholds of dissociative ionisation (of halomethanes, three hydrides and three carbonyls), ωB97M-V is off by a mean of 0.25 eV (2.1%), which passes the limit of 3% that was set beforehand, as do its trends."], "members": [{"member": "e⁻ + SiH2 → SiH⁺ + H + 2 e⁻", "ωB97M-V": 11.01, "PBE0-D3(BJ)": 11.16, "r²SCAN-D4": 11.31, "B2GP-PLYP-D3(BJ)": 11.01, "CCSD(T)": 11.16}, {"member": "e⁻ + SiH2Me → SiHMe⁺ + H + 2 e⁻", "ωB97M-V": 11.05, "PBE0-D3(BJ)": 11.12, "r²SCAN-D4": 11.21, "B2GP-PLYP-D3(BJ)": 11.07, "CCSD(T)": 11.25}, {"member": "e⁻ + SiH2Me2 → SiHMe2⁺ + H + 2 e⁻", "ωB97M-V": 10.57, "PBE0-D3(BJ)": 10.53, "r²SCAN-D4": 10.61, "B2GP-PLYP-D3(BJ)": 10.55, "CCSD(T)": 10.73}], "agreement": {"margin": 0.05, "all methods": {"on_each_member's_sign": {"agree": 3, "disagree": 0}, "on_each_pair's_order": {"agree": 2, "disagree": 1}}, "PBE0-D3(BJ) against ωB97M-V": {"on_each_member's_sign": {"agree": 3, "disagree": 0}, "on_each_pair's_order": {"agree": 2, "disagree": 0, "too_close_to_tell": 1}, "mean_difference": 0.06, "mean_absolute_difference_as_percent_of_the_mean_size": 0.8, "mean_absolute_difference_in_changes_between_members_as_percent_of_their_mean_size": 39.6}, "r²SCAN-D4 against ωB97M-V": {"on_each_member's_sign": {"agree": 3, "disagree": 0}, "on_each_pair's_order": {"agree": 2, "disagree": 0, "too_close_to_tell": 1}, "mean_difference": 0.167, "mean_absolute_difference_as_percent_of_the_mean_size": 1.5, "mean_absolute_difference_in_changes_between_members_as_percent_of_their_mean_size": 54.2}, "B2GP-PLYP-D3(BJ) against ωB97M-V": {"on_each_member's_sign": {"agree": 3, "disagree": 0}, "on_each_pair's_order": {"agree": 2, "disagree": 0, "too_close_to_tell": 1}, "mean_difference": 0.0, "mean_absolute_difference_as_percent_of_the_mean_size": 0.1, "mean_absolute_difference_in_changes_between_members_as_percent_of_their_mean_size": 8.3}, "CCSD(T) against ωB97M-V": {"on_each_member's_sign": {"agree": 3, "disagree": 0}, "on_each_pair's_order": {"agree": 2, "disagree": 0, "too_close_to_tell": 1}, "mean_difference": 0.17, "mean_absolute_difference_as_percent_of_the_mean_size": 1.6, "mean_absolute_difference_in_changes_between_members_as_percent_of_their_mean_size": 10.4}}}, {"quantity": "the threshold at 0 K of dissociative attachment, with the electron on what remains, in eV", "methods_and_checks": ["A threshold is the least energy that an electron has to bring for the parts at rest, with no barrier or resonance calculated, and a negative one means that the step gives out energy. Single points in PySCF, in a triple-zeta basis with diffuse functions (quadruple zeta for CCSD(T)), on ωB97X-D3(BJ) structures, with a shared spin–orbit shift and, unless the value is vertical, zero-point energy. A member may never have been made. Each ion has the lowest form that any start reached. Other isomers weren't searched for, and may lie lower. Thresholds of attachment aren't checked against measurements."], "members": [{"member": "e⁻ + SiH2 → SiH⁻ + H", "ωB97M-V": 2.15, "PBE0-D3(BJ)": 1.74, "r²SCAN-D4": 1.65, "B2GP-PLYP-D3(BJ)": 2.0, "CCSD(T)": 2.0}, {"member": "e⁻ + SiH2Me → SiHMe⁻ + H", "ωB97M-V": 2.15, "PBE0-D3(BJ)": 2.12, "r²SCAN-D4": 2.17, "B2GP-PLYP-D3(BJ)": 2.22, "CCSD(T)": 2.16}, {"member": "e⁻ + SiH2Me2 → SiHMe2⁻ + H", "ωB97M-V": 3.01, "PBE0-D3(BJ)": 2.95, "r²SCAN-D4": 3.0, "B2GP-PLYP-D3(BJ)": 3.06, "CCSD(T)": 3.0}], "agreement": {"margin": 0.05, "all methods": {"on_each_member's_sign": {"agree": 3, "disagree": 0}, "on_each_pair's_order": {"agree": 2, "disagree": 0, "too_close_to_tell": 1}}, "PBE0-D3(BJ) against ωB97M-V": {"on_each_member's_sign": {"agree": 3, "disagree": 0}, "on_each_pair's_order": {"agree": 2, "disagree": 0, "too_close_to_tell": 1}, "mean_difference": -0.167, "mean_absolute_difference_as_percent_of_the_mean_size": 6.8, "mean_absolute_difference_in_changes_between_members_as_percent_of_their_mean_size": 44.2}, "r²SCAN-D4 against ωB97M-V": {"on_each_member's_sign": {"agree": 3, "disagree": 0}, "on_each_pair's_order": {"agree": 2, "disagree": 0, "too_close_to_tell": 1}, "mean_difference": -0.163, "mean_absolute_difference_as_percent_of_the_mean_size": 7.3, "mean_absolute_difference_in_changes_between_members_as_percent_of_their_mean_size": 60.5}, "B2GP-PLYP-D3(BJ) against ωB97M-V": {"on_each_member's_sign": {"agree": 3, "disagree": 0}, "on_each_pair's_order": {"agree": 2, "disagree": 0, "too_close_to_tell": 1}, "mean_difference": -0.01, "mean_absolute_difference_as_percent_of_the_mean_size": 3.7, "mean_absolute_difference_in_changes_between_members_as_percent_of_their_mean_size": 25.6}, "CCSD(T) against ωB97M-V": {"on_each_member's_sign": {"agree": 3, "disagree": 0}, "on_each_pair's_order": {"agree": 2, "disagree": 0, "too_close_to_tell": 1}, "mean_difference": -0.05, "mean_absolute_difference_as_percent_of_the_mean_size": 2.3, "mean_absolute_difference_in_changes_between_members_as_percent_of_their_mean_size": 18.6}}}]}